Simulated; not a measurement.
{"subject": "Diffusion of one Co adatom on Ir(111) under 1.5% of biaxial tension", "series": ["Adatoms on Ir(111) under 1.5% of biaxial tension, in which the adatom changes", "Co adatoms on Ir(111), under strain, in which the biaxial strain changes"], "substrate": "The cell has Ir₆₄ and one adatom, in 11.01 × 11.01 Å at 60°, and is 22.1 Å high. It was cut from the fcc crystal (a = 3.834 Å in r²SCAN+rVV10), with close-packed rows along x, and its lowest 32 atoms are held. The clean slab was relaxed in each semilocal method, also from one random shake, which found nothing lower by over 0.02 eV. No other reconstruction was tried, whatever the real face does.", "method": {"r²SCAN+rVV10": "Plane-wave PAW in the DFT code, with a cutoff of 570 eV (the middle of a smooth one), 3 × 3 k-points centred on Γ, Gaussian smearing of 0.15 eV extrapolated to zero, and a dipole correction. Spin is collinear, with a free moment. Each site and saddle is converged to 0.03 eV/Å on DFT's own forces, and each saddle's DFT curvature along its path is negative or nearly zero, unless a doubt says otherwise. Forces had an SCF tolerance of 1e-6 eV an atom, which is looser than the default. Each energy had the default, and the program's search for lower electronic states.", "PBEsol": "Converged in the same way at its own lattice constant (-0.1%), with a cutoff of 420 eV. Its points began at r²SCAN+rVV10's, and it had no search of its own for other sites or paths.", "RPBE": "Converged in the same way at its own lattice constant (+1.4%), with a cutoff of 420 eV. Its points began at r²SCAN+rVV10's, and it had no search of its own for other sites or paths.", "search": "The learned potential PET-OMat-S v1.0.0, corrected to this case's 12 r²SCAN+rVV10 points, proposed the structures. From 6 unlike places it found 2 sites and traced 2 paths between sites, and 4 exchanges with one surface atom, of which DFT followed the lowest if it came within about 0.6 eV of the hops. Every energy here is DFT's, but which sites a saddle joins, and the stability of each point in other directions, rest on that corrected potential. An exchange that DFT didn't follow can still end far below the adatom's lowest site.", "left_out": "The energies have no zero-point or thermal part, and no spin–orbit coupling. The cell is neutral, and the surface has no defects but those named."}, "known_errors": ["No measurement on a strained, capped, alloyed or partly covered metal was compared. Against 87 measured barriers on flat faces, mostly of metals, r²SCAN+rVV10's median error is 26% (0.08 eV), more often too high than too low, which misses our mark of 20%. Between cases that share an adatom or a substrate and differ by over 0.1 eV, it has the right order in 169 of 186 pairs, with a mean error of 47% of the mean difference. The measurements have errors too, and those of different laboratories sometimes differ severalfold. On the 67 that all three have, the median errors are 25% in r²SCAN+rVV10, 26% in PBEsol and 19% in RPBE.", "Against 26 measured adsorption energies of metal atoms, nearly all on metals, r²SCAN+rVV10's median error is 26% (0.53 eV; always guessing the measured median gives 15%), and it binds too strongly in 21. That misses our mark of 10%.", "A harder search from other starts, begun on another potential, was made for 24 random cases of this sort. It changed none of 31 barriers by over 0.03 eV, and 2 more had a value in only one of the searches. Rearranged structures are only met by chance, and it met one over 0.1 eV below the usual search's lowest in 1 of those cases. In one its lowest site was 1.6 eV (20%) higher.", "In 15 random cases on flat metals, two more layers with a finer k-mesh and more vacuum changed barriers by a mean of 0.01 eV (2% of their mean size) and at most 0.03 eV, and adsorption energies by a mean of 0.04 eV (1% or less of their mean size) and at most 0.14 eV. In 1 case the larger cell gave no barrier. In one more the two cells' lowest sites were unlike structures, 2.8 eV apart.", "In 11 random cases on flat metals, a wider cell changed barriers by a mean of 0.01 eV (3% of their mean size) and at most 0.07 eV, and adsorption energies by a mean of 0.04 eV (1% of their mean size) and at most 0.11 eV. In one more the two cells' lowest sites were unlike structures, 1.1 eV apart."], "meanings": "An adsorption energy is from the clean slab and the free atom, and is negative where the atom binds. A barrier for hopping is the highest saddle on the lowest route that was found from the adatom's lowest site to a copy of it, less that site's energy. A structure counts as rearranged, and not as a site, if an atom of the slab has left its place, or if the adatom lies over 2 Å below where it would touch the slab from above (by covalent radii).", "doubts": ["Some of these results are doubtful; see the notes after them."], "energies_eV": {"barrier for hopping, in the easiest direction": {"r²SCAN+rVV10": 0.228, "PBEsol": 0.351, "RPBE": 0.257}, "adsorption energy": {"r²SCAN+rVV10": -4.177, "PBEsol": -4.787, "RPBE": -3.557}}, "agreement_between_methods": ["The barrier for hopping spans 0.123 eV among these 3 methods, or 44% of their mean size.", "The adsorption energy spans 1.230 eV among these 3 methods, or 29% of their mean size.", "They agree on the sign of each energy that more than one of them gives."], "rates_per_second": {"about": "At 25, 100, 250 and 400 °C, for crossing one copy of that saddle from the site that its barrier counts from, by transition-state theory with no tunnelling or recrossing. Every method takes r²SCAN+rVV10's prefactors, which treat the adatom alone, on a held slab, as a quantum harmonic oscillator. The prefactors haven't been checked against measurements, and an error of 0.1 eV in a barrier changes a rate 49-fold at 25 °C and 5.6-fold at 400 °C.", "hopping, in the easiest direction": {"prefactor": "2.6e12, 2.6e12, 2.6e12, 2.6e12 (from vibrations of 3.4, 3.4 and 6.3 THz at the site, and 4.6 and 6.4 THz across the saddle)", "r²SCAN+rVV10": "3.6e8, 2.1e9, 1.6e10, 5.0e10", "PBEsol": "3.0e6, 4.7e7, 1.1e9, 6.0e9", "RPBE": "1.2e8, 8.7e8, 8.6e9, 3.0e10", "fastest_over_slowest": "1.2e2, 46, 15, 8.3"}}, "routes_in_r²SCAN+rVV10": {"barrier for hopping, in the easiest direction": "Routes of this height span the whole plane. On the corrected potential one of them has 2 moves, of 1.6 and 1.6 Å, and advances by (1.4, 2.4) Å."}, "sites_and_saddles_in_r²SCAN+rVV10": {"lowest site": {"place": "an hcp hollow (above an atom of the second layer)", "nearest_neighbours_A": "3 Ir at 2.43", "height_over_the_clean_slab's_outermost_atom_A": 1.79, "most_displaced_atom_of_the_slab": "Ir, by 0.10 Å", "adatom's_Bader_charge_e": 0.48, "adatom's_Hirshfeld_moment_muB": 2.27, "cell's_moment_muB": 2.76, "change_in_the_work_function_eV": -0.58, "atoms_around_the_adatom_A": "Co 0.00 0.00 0.00; Ir 1.45 0.84 -1.76; Ir -1.45 0.84 -1.76; Ir 0.00 -1.68 -1.76; Ir 0.00 3.19 -1.79; Ir 2.76 -1.60 -1.79; Ir -2.76 -1.60 -1.79; Ir 0.00 0.00 -3.93"}, "saddle of the hop": {"energy_over_the_lowest_site_eV": 0.228, "place": "a bridge", "nearest_neighbours_A": "2 Ir at 2.37", "height_over_the_clean_slab's_outermost_atom_A": 1.88, "most_displaced_atom_of_the_slab": "Ir, by 0.10 Å", "adatom's_Bader_charge_e": 0.49, "adatom's_Hirshfeld_moment_muB": 2.27, "cell's_moment_muB": 2.62, "change_in_the_work_function_eV": -0.62, "adatom's_rough_share_of_the_motion_along_the_path": 0.95, "atoms_around_the_adatom_A": "Co 0.00 0.00 0.00; Ir 0.74 1.28 -1.86; Ir -0.74 -1.28 -1.86; Ir 2.04 -1.18 -1.84; Ir -2.07 1.20 -1.84; Ir -0.70 0.40 -4.02; Ir 3.45 1.20 -1.87; Ir 0.68 -3.59 -1.87; Ir -0.70 3.60 -1.88; Ir -3.47 -1.19 -1.88"}, "other site 1": {"energy_over_the_lowest_site_eV": 0.062, "place": "an fcc hollow (above no atom of the second layer)", "nearest_neighbours_A": "3 Ir at 2.45", "height_over_the_clean_slab's_outermost_atom_A": 1.85, "most_displaced_atom_of_the_slab": "Ir, by 0.07 Å", "adatom's_Bader_charge_e": 0.48, "adatom's_Hirshfeld_moment_muB": 2.22, "cell's_moment_muB": 2.82, "change_in_the_work_function_eV": -0.63, "atoms_around_the_adatom_A": "Co 0.00 0.00 0.00; Ir 0.00 1.64 -1.82; Ir -1.42 -0.82 -1.82; Ir 1.42 -0.82 -1.82; Ir -2.77 1.60 -1.85; Ir 2.77 1.60 -1.85; Ir 0.00 -3.19 -1.85"}}, "clean_surface": {"work_function_eV": {"r²SCAN+rVV10": 5.58, "PBEsol": 5.57, "RPBE": 5.31}, "top_layer's_d_band_centre_from_the_Fermi_level_eV": {"r²SCAN+rVV10": {"Ir": -2.21}}}, "free_atom": {"moment_muB": {"r²SCAN+rVV10": 3.0, "PBEsol": 3.0, "RPBE": 3.0}}, "notes_on_the_results": {"doubts": ["For the clean slab, the program warned in r²SCAN+rVV10 that it couldn't rule out a lower magnetic state."]}, "run_times": ["r²SCAN+rVV10 relaxation of a bulk metal in the DFT code (1 atoms): 12 s on 8 vCPUs (AMD EPYC).", "r²SCAN+rVV10 relaxation of a clean slab (64 atoms): 1,209 s on 16 vCPUs (AMD EPYC).", "search for sites and paths on the learned potential PET-OMat-S v1.0.0 (65 atoms): 121 s on 8 vCPUs (Intel Xeon).", "r²SCAN+rVV10 single points that steer the search in the DFT code, 2 runs (65 atoms): 408 to 973 s each on 16 vCPUs (Intel Xeon 6975P-C, Intel Xeon Platinum 8488C).", "search for sites and paths on the learned potential PET-OMat-S v1.0.0, corrected to the DFT points so far, 3 runs (65 atoms): 71 to 122 s each on 8 vCPUs (AMD EPYC).", "r²SCAN+rVV10 points that settle a minimum, and its search for lower states, in the DFT code, 2 runs (65 atoms): 1,894 to 2,232 s each on 16 vCPUs (Intel Xeon).", "r²SCAN+rVV10 points that settle a saddle, and its search for lower states, in the DFT code (65 atoms): 5,922 s on 16 vCPUs (Intel Xeon).", "r²SCAN+rVV10 single point of a clean slab, with the search for lower states, in the DFT code (64 atoms): 2,660 s on 16 vCPUs (AMD EPYC).", "r²SCAN+rVV10 states of a free atom in the DFT code (1 atoms): 275 s on 8 vCPUs (AMD EPYC).", "r²SCAN+rVV10 single points for the adatom's vibrations in the DFT code, 2 runs (65 atoms): 1,993 to 2,794 s each on 16 vCPUs (Intel Xeon).", "PBEsol relaxation of a bulk metal in the DFT code (1 atoms): 8 s on 8 vCPUs (AMD EPYC).", "PBEsol relaxation of a clean slab, 2 runs (64 atoms): 33 to 259 s each on 16 vCPUs (AMD EPYC, Intel Xeon).", "PBEsol single point of a clean slab, with the search for lower states, in the DFT code (64 atoms): 308 s on 16 vCPUs (AMD EPYC).", "PBEsol states of a free atom in the DFT code (1 atoms): 26 s on 8 vCPUs (AMD EPYC).", "PBEsol points that settle a minimum, and its search for lower states, in the DFT code, 2 runs (65 atoms): 193 to 340 s each on 16 vCPUs (AMD EPYC).", "PBEsol points that settle a saddle, and its search for lower states, in the DFT code (65 atoms): 406 s on 16 vCPUs (Intel Xeon).", "RPBE relaxation of a bulk metal in the DFT code (1 atoms): 9 s on 8 vCPUs (AMD EPYC).", "RPBE relaxation of a clean slab, 2 runs (64 atoms): 30 to 419 s each on 16 vCPUs (AMD EPYC).", "RPBE single point of a clean slab, with the search for lower states, in the DFT code (64 atoms): 255 s on 16 vCPUs (AMD EPYC).", "RPBE states of a free atom in the DFT code (1 atoms): 30 s on 8 vCPUs (AMD EPYC).", "RPBE points that settle a minimum, and its search for lower states, in the DFT code, 2 runs (65 atoms): 252 to 299 s each on 16 vCPUs (AMD EPYC).", "RPBE points that settle a saddle, and its search for lower states, in the DFT code (65 atoms): 485 s on 16 vCPUs (Intel Xeon)."]}